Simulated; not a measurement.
{"formula": "K3Cu2HP4O14", "space_group": "P-1", "property": "band gap and magnetic moments under pressure", "method": {"name": "r²SCAN, from cells of slightly less and more volume with the shape and atoms relaxed, at 0 K", "program": "dft", "known_error": "In our tests of r²SCAN on nine mostly stiff crystals without moments, the gap's dE/d ln V was on average 1.0 eV from the measured one and its dE/dP 7 meV per GPa, though a soft crystal's error per GPa can be many times that, and those tests say nothing of a magnet's slopes."}, "notes": ["The remaining notes are on the crystal's structure and ground state.", "r²SCAN can choose the wrong magnetic order, or give one to a crystal that really has none."], "caution": "Some of these results are doubtful; see the notes after them.", "structure": {"cell": {"a": 5.263, "b": 5.542, "c": 12.717, "alpha": 90.64, "beta": 100.43, "gamma": 117.07}, "sites": [["K", "1a", 0, 0, 0], ["K", "2i", 0.204, 0.852, 0.5637], ["Cu", "2i", 0.0249, 0.7676, 0.2798], ["H", "1e", 0.5, 0.5, 0], ["P", "2i", 0.412, 0.466, 0.3411], ["P", "2i", 0.4386, 0.7055, 0.1484], ["O", "2i", 0.2357, 0.1171, 0.8094], ["O", "2i", 0.2539, 0.378, 0.6232], ["O", "2i", 0.255, 0.8389, 0.1696], ["O", "2i", 0.2694, 0.6353, 0.3733], ["O", "2i", 0.2865, 0.1846, 0.3765], ["O", "2i", 0.3438, 0.4339, 0.2106], ["O", "2i", 0.3646, 0.6025, 0.0293]], "relaxed_in": "r²SCAN", "starting_structure": "a calculated one from the Materials Project"}, "values": {"gap_slope_with_pressure_meV_per_GPa": -26.2, "gap_slope_with_log_volume_eV": 0.97, "least_direct_gap_slope_with_log_volume_eV": 0.98, "log_moment_slope_with_log_volume": 0.01, "hydrostatic_bulk_modulus_GPa": 36.9}, "ground_state": {"method": "r²SCAN", "program": "dft", "energy_above_hull_meV_per_atom": 0, "band_gap_eV": 1.78, "magnetic_order": "antiferromagnetic"}, "notes_on_the_results": {"notes": ["With 2% less and more volume (steps of 0.02 in ln V), and the shape and atoms relaxed, in the same magnetic order, the pressure changes by +0.78 and −0.69 GPa, which is a bulk modulus of 36.9 GPa. Each 1% of volume changes a by 0.04%, b by 0.25% and c by 0.57%, and the angles too.", "The r²SCAN gap changes by −18 meV when squeezed and by +21 meV when stretched, so dE/d ln V is 0.97 eV and dE/dP is −26.2 meV per GPa.", "The least direct gap changes by −18 meV when squeezed and by +21 meV when stretched, so its dE/d ln V is 0.98 eV and its dE/dP is −26.6 meV per GPa.", "The integral of the spin density's size, which is 0.09 μB per atom, changes by −0.02% when squeezed and by +0.02% when stretched, so d ln m/d ln V is 0.01.", "A slope of under 1 eV in the volume is within the method's error, so even its sign is unsure.", "The remaining notes are on the crystal's structure and ground state.", "Without a U, the gap in r²SCAN of a compound with moments on an open d shell can be several times too narrow."]}, "run_times": {"this_property": ["r²SCAN relaxation in a fixed cell, 11 runs (48 atoms, 72 k-points, spin-polarised): from 74 s (2 steps) to 3.4 min (8 steps) on 16 vCPUs (AMD EPYC), summing to 24 min.", "r²SCAN single point with band energies, 3 runs (48 atoms, 72 k-points, spin-polarised): from 90 s to 93 s (both of those: bands at 47 k-points) on 16 vCPUs (AMD EPYC), summing to 4.6 min.", "Together these used 7.6 vCPU-hours."]}}